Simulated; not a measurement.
{"formula": "Ag6SbF12", "space_group": "R-3", "property": "band gap", "method": {"name": "HSE06, without phonons or spin–orbit coupling", "program": "dft", "known_error": "In our tests HSE06 and r²SCAN disagreed on which magnets are half-metals, as on Co₂MnSi and Co₂FeSi, and we have no test of one spin's gap against measurement."}, "notes": ["HSE06 exaggerates a metal's splitting of the spins, and can make a half-metal of one that really has no such gap, or no moments.", "The calculation keeps the crystal's symmetry, so it could miss a gap that needs orbitals or charges to order, or atoms to pair.", "The remaining notes are on the crystal's structure and ground state.", "Without a U, r²SCAN can turn an insulating oxide or halide with moments into a metal.", "r²SCAN can give a metal moments that are too large, or that the real one lacks, and can choose the wrong order."], "caution": "The crystal's structure or ground state is in some doubt; see the notes after the results.", "values": {"band_gap_eV": 0.0, "gap_of_one_spin_eV": 2.59, "sizes_of_the_largest_moments_within_atomic_spheres_μB": {"Ag": 0.11}}, "structure": {"cell": {"a": 10.209, "c": 9.985}, "sites": [["Ag", "18f", 0.0311, 0.2402, 0.6384], ["Sb", "3a", 0, 0, 0], ["F", "18f", 0.0158, 0.2316, 0.3947], ["F", "18f", 0.0622, 0.1738, 0.8905]], "relaxed_in": "r²SCAN", "starting_structure": "a calculated one from the Alexandria database"}, "ground_state": {"method": "r²SCAN", "program": "dft", "energy_above_hull_meV_per_atom": 34, "band_gap_eV": 0.0, "band_gap_with_spin_orbit_eV": 0.0, "magnetic_order": "ferromagnetic", "kind_of_order_is_decided_in_this_method": false}, "notes_on_the_results": {"notes": ["It is a half-metal in HSE06: the majority spin has a gap of 2.59 eV, with the Fermi level about 0.5 eV above the gap's lower edge.", "In r²SCAN it is a half-metal too.", "The remaining notes are on the crystal's structure and ground state.", "The magnetic order is undecided, since a rougher run with opposed spins, which are slight within the atomic spheres, ended near or below parallel spins and wasn't followed up.", "The ground state's Fermi level lies about 0.2 eV below a gap of about 0.9 eV, with 1 hole between them for every 19 atoms."]}, "run_times": {"this_property": ["HSE06 single point with band energies (19 atoms, 54 k-points, bands at 5 k-points, spin-polarised): 5.1 min on 16 vCPUs (AMD EPYC).", "PBEsol+U single point (19 atoms, 3×3×3 k-mesh, spin-polarised): 10 s on 4 vCPUs (AMD EPYC).", "HSE06 single point (19 atoms, 54 k-points, spin-polarised): 3.4 min on 16 vCPUs (AMD EPYC).", "Together these used 2.3 vCPU-hours."]}}